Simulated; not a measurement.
{"formula": "C2H6CsNO4S2", "space_group": "P2_1/c", "property": "electric field gradients and quadrupole couplings", "method": {"name": "r²SCAN+rVV10", "program": "dft", "known_error": "In our tests on 74 crystals, 83 quadrupole couplings of various elements lay typically 10% from the measured ones, and within 25% four times in five, though small ones can be far off."}, "notes": ["The gradients are for atoms at rest. Vzz is the tensor's principal value of largest size. A coupling is the size of eQVzz/h, for the isotope's tabulated quadrupole moment Q (Stone, IAEA, INDC(NDS)-0833, 2021). A site's number counts its element's sites in the structure's order.", "Our tests had no ²H, and no ¹⁴N in a molecule. Where water or a CH₃, NH₃ or NH₄ group turns, a measured coupling is an average, and can be far smaller.", "The remaining notes are on the crystal's structure and ground state.", "The gap in r²SCAN+rVV10 is typically 20 to 30% too narrow, by our tests."], "values": {"sites": {"Cs": {"Vzz_1e21_V_per_m2": -6.57, "asymmetry": 0.31, "isotope": "133Cs", "quadrupole_coupling_size_MHz": 0.545, "highest_NQR_line_MHz": 0.116}, "C1": {"Vzz_1e21_V_per_m2": 1.98, "asymmetry": 0.04}, "C2": {"Vzz_1e21_V_per_m2": 2.13, "asymmetry": 0.14}, "O1": {"Vzz_1e21_V_per_m2": 12.4, "asymmetry": 0.08, "isotope": "17O", "quadrupole_coupling_size_MHz": 7.65, "highest_NQR_line_MHz": 2.29}, "O2": {"Vzz_1e21_V_per_m2": 12.1, "asymmetry": 0.1, "isotope": "17O", "quadrupole_coupling_size_MHz": 7.49, "highest_NQR_line_MHz": 2.24}, "O3": {"Vzz_1e21_V_per_m2": 12.4, "asymmetry": 0.08, "isotope": "17O", "quadrupole_coupling_size_MHz": 7.65, "highest_NQR_line_MHz": 2.29}, "O4": {"Vzz_1e21_V_per_m2": 12.3, "asymmetry": 0.04, "isotope": "17O", "quadrupole_coupling_size_MHz": 7.62, "highest_NQR_line_MHz": 2.29}, "N": {"Vzz_1e21_V_per_m2": 8.4, "asymmetry": 0.65, "Vzz_axis": "at 30° to its shortest bond (to S)", "isotope": "14N", "quadrupole_coupling_size_MHz": 4.15, "highest_NQR_line_MHz": 3.79}, "H1": {"Vzz_1e21_V_per_m2": 2.69, "asymmetry": 0.04, "isotope": "2H", "quadrupole_coupling_size_MHz": 0.186, "highest_NQR_line_MHz": 0.141}, "H2": {"Vzz_1e21_V_per_m2": 2.7, "asymmetry": 0.04, "isotope": "2H", "quadrupole_coupling_size_MHz": 0.186, "highest_NQR_line_MHz": 0.142}, "H3": {"Vzz_1e21_V_per_m2": 2.77, "asymmetry": 0.02, "isotope": "2H", "quadrupole_coupling_size_MHz": 0.191, "highest_NQR_line_MHz": 0.144}, "H4": {"Vzz_1e21_V_per_m2": 2.82, "asymmetry": 0.06, "isotope": "2H", "quadrupole_coupling_size_MHz": 0.195, "highest_NQR_line_MHz": 0.149}, "H5": {"Vzz_1e21_V_per_m2": 2.73, "asymmetry": 0.03, "isotope": "2H", "quadrupole_coupling_size_MHz": 0.189, "highest_NQR_line_MHz": 0.143}, "H6": {"Vzz_1e21_V_per_m2": 2.71, "asymmetry": 0.04, "isotope": "2H", "quadrupole_coupling_size_MHz": 0.187, "highest_NQR_line_MHz": 0.142}, "S1": {"Vzz_1e21_V_per_m2": 2.45, "asymmetry": 0.67, "isotope": "33S", "quadrupole_coupling_size_MHz": 4.12, "highest_NQR_line_MHz": 2.21}, "S2": {"Vzz_1e21_V_per_m2": 2.81, "asymmetry": 0.77, "isotope": "33S", "quadrupole_coupling_size_MHz": 4.72, "highest_NQR_line_MHz": 2.58}}}, "structure": {"cell": {"a": 8.23, "b": 10.515, "c": 10.56, "beta": 118.25}, "sites": [["Cs", "4e", 0.2171, 0.0188, 0.4122], ["C", "4e", 0.1005, 0.674, 0.4354], ["C", "4e", 0.4652, 0.1221, 0.133], ["O", "4e", 0.0066, 0.6459, 0.6364], ["O", "4e", 0.1186, 0.6442, 0.108], ["O", "4e", 0.3246, 0.1737, 0.6813], ["O", "4e", 0.492, 0.6853, 0.1147], ["N", "4e", 0.3388, 0.6707, 0.722], ["H", "4e", 0.0315, 0.2157, 0.1407], ["H", "4e", 0.0979, 0.5705, 0.4284], ["H", "4e", 0.2121, 0.7127, 0.4192], ["H", "4e", 0.3411, 0.0687, 0.1109], ["H", "4e", 0.4137, 0.5611, 0.315], ["H", "4e", 0.4529, 0.1652, 0.0349], ["S", "4e", 0.1371, 0.7178, 0.6087], ["S", "4e", 0.5142, 0.7457, 0.2468]], "relaxed_in": "r²SCAN+rVV10", "starting_structure": "a measured one from the Crystallography Open Database"}, "ground_state": {"method": "r²SCAN+rVV10", "program": "dft", "energy_above_hull_meV_per_atom": 210, "magnetic_order": "none"}, "notes_on_the_results": {"notes": ["By Löwdin's projections, N's p orbital along the axis of Vzz holds 1.15 electrons, and the two across it 1.60 each on average. These counts move charge from anions to cations, so they compare only between sites with like neighbours, and to about 0.03 electron. In our tests such counts followed large changes of a gradient, but not always those of about 10%."]}, "run_times": {"this_property": ["r²SCAN+rVV10 single point with electric field gradients (64 atoms, 48 k-points): 28 s on 16 vCPUs (AMD EPYC).", "r²SCAN+rVV10 single point (64 atoms, 48 k-points): 43 s on 16 vCPUs (AMD EPYC).", "Together these used 19 vCPU-minutes."]}}